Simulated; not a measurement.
{"formula": "AgCuOS", "space_group": "P2_1/m", "property": "band gap", "method": {"name": "HSE06, without phonons or spin–orbit coupling", "program": "dft", "known_error": "In our tests HSE06 left no gap in two magnets that are measured to have one of about 1 eV or more."}, "notes": ["The calculation keeps the crystal's symmetry, so it could miss a gap that needs orbitals or charges to order, or atoms to pair.", "The remaining notes are on the crystal's structure and ground state.", "r²SCAN binds monovalent Cu in oxides too weakly against divalent Cu and the metal, by about 0.1 eV for each Cu atom in our test against measurement. So it makes Cu₂O unstable against CuO and Cu, though the real one is stable.", "r²SCAN can give a metal moments that are too large, or that the real one lacks, and can choose the wrong order."], "caution": "The crystal's structure or ground state is in some doubt; see the notes after the results.", "structure": {"cell": {"a": 3.723, "b": 3.606, "c": 9.042, "beta": 90.1}, "sites": [["Ag", "2e", 0.2483, 0.25, 0.3524], ["Cu", "2e", 0.2546, 0.25, 0.932], ["O", "2e", 0.7528, 0.25, 0.9803], ["S", "2e", 0.2519, 0.25, 0.6711]], "relaxed_in": "r²SCAN", "starting_structure": "a calculated one from the Open Quantum Materials Database"}, "values": {"band_gap_eV": 0.0, "sizes_of_the_largest_moments_within_atomic_spheres_μB": {"Cu": 0.76, "O": 0.24, "S": 0.1}}, "ground_state": {"method": "r²SCAN", "program": "dft", "energy_above_hull_meV_per_atom": 280, "band_gap_eV": 0.0, "magnetic_order": "antiferromagnetic"}, "notes_on_the_results": {"notes": ["The remaining notes are on the crystal's structure and ground state.", "The crystal's structure is within 0.1 Å of space group Pmmn.", "The crystal's relaxation began in space group P4/nmm with 8 atoms in the primitive cell, and didn't keep that symmetry.", "Against the structure on which the magnetic orders were first compared, the lowest one's relaxation strains the crystal by up to 1.6% and shifts atoms by up to 0.18 Å."]}, "run_times": {"this_property": ["HSE06 single point with band energies, 2 runs (16 atoms, 72 k-points, bands at 14 k-points, spin-polarised): 16 to 38 min each on 16 vCPUs (AMD EPYC).", "PBEsol+U single point, 2 runs (16 atoms, 12 k-points, spin-polarised): 10 to 11 s each on 4 vCPUs (AMD EPYC).", "PBEsol+U search for the lowest filling of the orbitals (16 atoms, 12 k-points, spin-polarised, light settings): 18 s on 4 vCPUs (AMD EPYC).", "Together these used 14 vCPU-hours."]}}